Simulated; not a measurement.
{"material": "amorphous SiO₂/largely crystalline HfO₂ with an oxide layer of 75% B and 25% Ce", "family": "dipole layers between amorphous silica and largely crystalline hafnia", "design": {"dopant": "B", "codopant": "Ce", "share": 25}, "added_cations_1e14_per_cm2": {"B": 5.44, "Ce": 1.81}, "method": "Learned potentials made this structure. NEP89 quenched the two films, and PET-MAD relaxed them, and then, with every mass set to 25 u, melted the middle of the stack at 5000 K, held it at 3200 K for 4.5 ps, cooled it to 1400 K in 9 ps and then to 100 K, and relaxed it. r²SCAN at 500 eV (PAW, Γ point, dipole correction) then relaxed it for up to 12 steps, towards 0.12 eV/Å. Atoms tagged 0 stayed where the potentials put them, and those tagged 2 moved as one body. The undoped stacks' and crystalline oxides' values were calculated beforehand in the DFT code, with the same PAW files. A threshold shift is the vacuum step of a blank, which is the same stack with a layer of HfO₂, less this stack's.", "check_against_measurements": "This method missed its check: for six elements, differences between mean shifts were 0.32 V off, where 0.25 was allowed and predicting no change gives 0.44. That supports a large change's direction, and not its size. The other quantities are unchecked. No measured shift was compared for B. No measured shift was compared for Ce.", "limits": "There is no silicon channel, gate metal or fixed charge, and the layer was put at the interface by hand. The potentials have no explicit long-range electrostatics. PET-MAD's energies favour large dipoles more than r²SCAN's do, so it probably exaggerates differences between layers. The slab's free faces can set its gap. The melt's height is fixed by an assumed volume for each oxide, which the added thickness mostly repeats.", "note": "This is one small glass. Its step scatters from glass to glass by 0.6 to 1.2 V, depending on the layer, so only the mean of many is a prediction. A state's shares are as the DFT code divides it among the atoms, and another division would give other shares.", "zero_of_the_shifts": "The blank only adds HfO₂ to HfO₂, which should shift nothing, yet its vacuum step lies 0.26 ± 0.05 V from that of the stack with no layer, for an unknown cause. So the zero of these shifts is unsure by about that much, and those from the blank were mostly more negative than the measured ones.", "threshold_shift_of_all_cells_V": {"mean": -0.508, "standard_error": 0.073, "cells": 122, "mean_from_the_stack_with_no_layer": -0.241}, "r2SCAN": {"vacuum_step_hafnia_less_silica_eV": -1.114, "slab_gap_eV": 1.234, "highest_filled_state_shares": {"O": 0.95, "Si": 0.0, "Hf": 0.05, "Ce": 0.0, "B": 0.0}, "lowest_empty_state_shares": {"O": 0.04, "Si": 0.0, "Hf": 0.0, "Ce": 0.96, "B": 0.0}, "threshold_shift_V": -0.546, "largest_force_left_eV_per_angstrom": 0.081, "dopants": {"B": {"effective_coordination_number": 2.96, "oxygen_bond_angstrom": 1.368, "share_of_its_oxygens_on_Si": 0.12, "share_of_its_oxygens_on_Hf": 0.75}, "Ce": {"effective_coordination_number": 5.0, "oxygen_bond_angstrom": 2.235, "share_of_its_oxygens_on_Si": 0.17, "share_of_its_oxygens_on_Hf": 0.83}}, "Si_O_Si_bridges": 45, "oxygens_on_one_Si": 6, "O_O_bonds": 0}, "structure_from_the_learned_potentials": {"cell_angstrom": [10.5, 10.5, 29.0], "elements": "O O O O O O Si O O O O Si O Si O O O O O O Si Si O O O Si O O Si Si O O Si O O O Si Si O O O Si O Si O Si O O O O O Si Si Si O O Si Si O Si O Si O Si O O O Si O O O Si O Hf Hf O O Hf O Hf Hf O O Hf O O Hf O O O O O Hf Hf Hf O O O O O O Hf O Hf O O O Hf O Hf O Hf Hf Hf O O Hf O O O O O O Hf O O O O O O O O Hf O O O Hf Hf O O Hf Hf O O O Ce O O O O B O O O B O B B B O O B O O Ce", "tags": "011100101001001010101011100101000010110010110100011001110010010011011101122211221122222221111111222122221222111221111121211112221121122121222111111111111111111111111", "positions_angstrom": [[5.513, 0.102, 5.604], [9.575, 0.476, 9.672], [10.358, 5.916, 12.292], [6.038, 7.179, 10.501], [1.048, 9.253, 6.368], [4.401, 6.578, 8.492], [4.339, 3.688, 9.783], [0.268, 1.223, 5.563], [6.785, 1.056, 12.348], [9.171, 1.807, 7.549], [7.974, 6.078, 5.435], [5.657, 2.245, 12.386], [6.774, 4.021, 6.413], [9.333, 6.546, 8.177], [8.433, 9.558, 11.536], [2.059, 8.61, 8.681], [0.401, 8.832, 10.657], [5.366, 3.629, 8.495], [9.66, 6.544, 9.786], [2.837, 3.448, 9.054], [4.976, 7.772, 9.411], [8.251, 4.642, 6.213], [3.99, 5.046, 10.678], [9.734, 7.96, 16.23], [4.522, 1.778, 13.406], [6.03, 10.327, 8.618], [4.247, 4.987, 6.45], [6.371, 0.026, 10.148], [10.263, 1.562, 8.702], [2.162, 8.782, 10.304], [8.074, 7.434, 7.622], [4.642, 2.486, 6.196], [9.298, 1.867, 5.929], [9.106, 3.44, 5.491], [0.022, 0.6, 12.014], [2.879, 0.58, 6.103], [6.915, 10.131, 11.62], [0.768, 5.004, 13.358], [4.71, 0.629, 8.077], [7.489, 8.835, 5.508], [1.937, 1.004, 13.449], [4.408, 0.924, 6.487], [1.945, 7.078, 11.01], [1.642, 0.934, 11.884], [7.22, 0.104, 7.564], [3.17, 5.988, 11.712], [5.75, 8.758, 8.381], [9.016, 5.047, 7.603], [2.831, 7.26, 6.547], [1.885, 2.387, 11.211], [2.364, 10.28, 11.018], [1.318, 0.357, 6.483], [1.547, 7.996, 7.274], [1.532, 3.4, 10.006], [2.317, 5.157, 12.792], [1.182, 4.919, 10.337], [7.268, 7.373, 6.188], [4.265, 6.544, 6.87], [6.042, 8.99, 12.383], [5.257, 3.793, 6.882], [1.049, 0.831, 8.02], [5.757, 7.418, 12.084], [5.643, 7.14, 6.228], [7.098, 10.354, 5.953], [5.023, 2.711, 10.929], [3.844, 8.497, 10.302], [0.276, 7.023, 7.556], [9.857, 10.04, 10.952], [6.757, 6.454, 12.913], [0.146, 2.941, 9.36], [8.124, 0.929, 5.291], [0.386, 6.238, 10.809], [4.838, 0.699, 16.245], [0.49, 2.112, 23.278], [0.491, 7.367, 23.277], [5.743, 3.265, 23.7], [9.921, 4.734, 17.175], [1.332, 1.099, 17.853], [9.244, 8.517, 23.701], [9.242, 9.952, 22.173], [0.276, 8.408, 19.601], [1.972, 1.315, 15.995], [2.236, 8.514, 23.703], [7.49, 7.368, 23.282], [7.49, 0.863, 21.692], [3.99, 0.863, 21.69], [2.241, 4.701, 22.18], [5.741, 8.516, 23.709], [9.241, 6.074, 23.65], [5.681, 4.636, 20.109], [7.057, 2.282, 17.085], [5.886, 2.098, 19.159], [4.08, 8.068, 19.716], [0.814, 6.543, 16.512], [7.476, 8.959, 19.673], [8.229, 2.877, 14.768], [7.494, 3.589, 21.885], [3.991, 6.114, 21.695], [0.494, 6.106, 21.697], [9.932, 1.329, 16.806], [0.492, 3.58, 21.888], [3.99, 7.365, 23.281], [5.738, 0.825, 23.647], [2.24, 9.95, 22.172], [0.666, 6.758, 18.619], [0.491, 8.83, 21.878], [2.244, 6.072, 23.651], [5.742, 4.705, 22.176], [4.414, 9.002, 17.952], [4.123, 3.291, 19.613], [7.152, 5.676, 17.355], [5.74, 9.953, 22.177], [9.244, 4.703, 22.179], [7.479, 5.609, 19.499], [2.246, 8.913, 20.002], [3.731, 6.541, 18.379], [9.071, 9.991, 16.78], [4.169, 4.245, 17.909], [2.239, 3.262, 23.708], [3.363, 1.407, 18.688], [3.991, 3.588, 21.891], [9.332, 10.352, 14.848], [2.059, 5.103, 17.371], [5.126, 0.425, 18.106], [0.332, 9.729, 18.017], [9.24, 0.822, 23.645], [3.992, 8.836, 21.892], [0.49, 0.856, 21.693], [0.29, 3.471, 13.475], [9.272, 9.76, 20.115], [7.49, 6.115, 21.697], [3.433, 9.267, 14.555], [8.16, 4.02, 16.659], [9.241, 3.264, 23.705], [5.739, 6.074, 23.65], [5.538, 9.71, 20.079], [7.491, 2.119, 23.274], [0.552, 4.586, 19.018], [7.49, 8.836, 21.89], [2.239, 0.82, 23.644], [3.99, 2.115, 23.276], [3.529, 0.702, 14.77], [6.132, 7.323, 19.328], [6.548, 3.476, 13.019], [9.35, 4.897, 20.068], [5.758, 7.392, 16.958], [8.571, 6.943, 14.39], [0.694, 2.651, 18.752], [0.658, 5.696, 14.777], [7.292, 10.017, 17.972], [6.885, 2.643, 18.377], [2.19, 7.795, 15.95], [4.432, 7.28, 15.394], [2.386, 4.382, 20.032], [3.307, 5.312, 17.898], [7.394, 4.967, 14.662], [7.383, 3.66, 14.058], [3.324, 8.121, 15.276], [7.554, 6.167, 13.943], [7.728, 3.655, 18.731], [8.69, 7.414, 19.316], [8.595, 7.759, 15.473], [4.242, 6.939, 12.454], [7.516, 8.463, 15.9], [10.378, 1.613, 14.554]]}, "structure_after_r2SCAN": {"cell_angstrom": [10.5, 10.5, 29.0], "elements": "O O O O O O Si O O O O Si O Si O O O O O O Si Si O O O Si O O Si Si O O Si O O O Si Si O O O Si O Si O Si O O O O O Si Si Si O O Si Si O Si O Si O Si O O O Si O O O Si O Hf Hf O O Hf O Hf Hf O O Hf O O Hf O O O O O Hf Hf Hf O O O O O O Hf O Hf O O O Hf O Hf O Hf Hf Hf O O Hf O O O O O O Hf O O O O O O O O Hf O O O Hf Hf O O Hf Hf O O O Ce O O O O B O O O B O B B B O O B O O Ce", "tags": "011100101001001010101011100101000010110010110100011001110010010011011101122211221122222221111111222122221222111221111121211112221121122121222111111111111111111111111", "positions_angstrom": [[5.513, 0.102, 5.604], [9.578, 0.509, 9.699], [10.377, 6.11, 12.32], [6.048, 7.231, 10.503], [1.048, 9.253, 6.368], [4.401, 6.578, 8.492], [4.338, 3.744, 9.782], [0.268, 1.223, 5.563], [6.781, 1.196, 12.342], [9.171, 1.807, 7.549], [7.974, 6.078, 5.435], [5.736, 2.453, 12.406], [6.774, 4.021, 6.413], [9.333, 6.546, 8.177], [8.427, 9.664, 11.587], [2.059, 8.61, 8.681], [0.398, 8.87, 10.666], [5.366, 3.629, 8.495], [9.669, 6.551, 9.782], [2.837, 3.448, 9.054], [4.971, 7.781, 9.406], [8.251, 4.642, 6.213], [3.956, 5.103, 10.683], [9.688, 8.405, 16.312], [4.587, 2.112, 13.454], [6.03, 10.327, 8.618], [4.247, 4.987, 6.45], [6.401, 0.101, 10.128], [10.263, 1.562, 8.702], [2.16, 8.813, 10.302], [8.074, 7.434, 7.622], [4.642, 2.486, 6.196], [9.298, 1.867, 5.929], [9.106, 3.44, 5.491], [0.064, 0.631, 12.046], [2.879, 0.58, 6.103], [6.914, 10.266, 11.62], [0.804, 5.288, 13.429], [4.71, 0.629, 8.077], [7.489, 8.835, 5.508], [1.99, 1.103, 13.488], [4.408, 0.924, 6.487], [1.961, 7.114, 10.974], [1.677, 0.958, 11.93], [7.22, 0.104, 7.564], [3.198, 6.088, 11.724], [5.75, 8.758, 8.381], [9.016, 5.047, 7.603], [2.831, 7.26, 6.547], [1.905, 2.401, 11.225], [2.386, 10.284, 11.072], [1.318, 0.357, 6.483], [1.547, 7.996, 7.274], [1.534, 3.414, 10.026], [2.352, 5.365, 12.876], [1.154, 4.916, 10.422], [7.268, 7.373, 6.188], [4.265, 6.544, 6.87], [5.988, 9.144, 12.341], [5.257, 3.793, 6.882], [1.049, 0.831, 8.02], [5.773, 7.561, 12.067], [5.643, 7.14, 6.228], [7.098, 10.354, 5.953], [5.088, 2.844, 10.942], [3.845, 8.517, 10.288], [0.276, 7.023, 7.556], [9.868, 10.088, 10.989], [6.848, 6.721, 12.927], [0.17, 2.947, 9.343], [8.124, 0.929, 5.291], [0.395, 6.286, 10.813], [4.886, 1.241, 16.318], [0.55, 2.824, 23.317], [0.551, 8.079, 23.315], [5.804, 3.978, 23.738], [9.944, 5.294, 17.239], [1.376, 1.65, 17.887], [9.305, 9.229, 23.74], [9.302, 10.664, 22.211], [0.321, 8.964, 19.657], [2.02, 1.786, 16.01], [2.296, 9.227, 23.741], [7.55, 8.081, 23.32], [7.55, 1.575, 21.73], [4.05, 1.575, 21.728], [2.301, 5.414, 22.218], [5.801, 9.229, 23.748], [9.301, 6.787, 23.689], [5.739, 5.274, 20.146], [7.038, 2.908, 17.094], [5.906, 2.724, 19.185], [4.115, 8.656, 19.818], [0.766, 6.998, 16.519], [7.53, 9.573, 19.729], [8.384, 3.311, 14.802], [7.554, 4.301, 21.924], [4.051, 6.826, 21.733], [0.554, 6.818, 21.736], [9.986, 1.814, 16.831], [0.552, 4.292, 21.926], [4.05, 8.077, 23.32], [5.798, 1.537, 23.685], [2.3, 10.662, 22.21], [0.686, 7.324, 18.638], [0.551, 9.542, 21.917], [2.304, 6.785, 23.69], [5.802, 5.418, 22.214], [4.462, 9.563, 18.013], [4.18, 3.912, 19.688], [7.2, 6.253, 17.379], [5.8, 10.666, 22.216], [9.305, 5.416, 22.217], [7.542, 6.207, 19.507], [2.296, 9.497, 20.049], [3.733, 7.133, 18.468], [9.1, 10.479, 16.876], [4.198, 4.842, 17.981], [2.299, 3.974, 23.746], [3.386, 1.977, 18.731], [4.051, 4.3, 21.929], [9.346, 10.749, 14.932], [2.086, 5.671, 17.427], [5.149, 1.012, 18.181], [0.392, 10.255, 18.06], [9.3, 1.534, 23.684], [4.052, 9.549, 21.931], [0.55, 1.568, 21.732], [0.38, 3.738, 13.521], [9.332, 10.36, 20.158], [7.55, 6.828, 21.736], [3.667, 9.663, 14.736], [8.199, 4.565, 16.676], [9.301, 3.977, 23.743], [5.799, 6.787, 23.688], [5.586, 10.327, 20.119], [7.551, 2.831, 23.313], [0.599, 5.166, 19.085], [7.55, 9.549, 21.929], [2.3, 1.532, 23.682], [4.05, 2.827, 23.314], [3.588, 1.11, 14.846], [6.175, 7.924, 19.354], [6.684, 3.658, 13.014], [9.396, 5.541, 20.115], [5.697, 7.904, 17.051], [8.391, 7.249, 14.673], [0.765, 3.237, 18.742], [0.628, 6.032, 14.816], [7.369, 10.667, 18.057], [6.904, 3.259, 18.398], [2.136, 8.228, 15.864], [4.382, 7.548, 15.509], [2.436, 5.018, 20.081], [3.323, 5.903, 17.972], [7.236, 5.246, 14.735], [7.432, 3.95, 14.096], [3.354, 8.488, 15.336], [7.463, 6.464, 14.078], [7.79, 4.234, 18.763], [8.73, 8.04, 19.311], [8.5, 8.192, 15.648], [4.284, 7.03, 12.457], [7.468, 8.978, 16.046], [10.461, 1.937, 14.59]]}, "run_times": ["melt and quench of 2 cells with the learned potential PET-MAD, 64 runs (165 atoms): 2,127 to 4,550 s each on 4 vCPUs (AMD EPYC, Intel Xeon).", "r²SCAN relaxation, 126 runs (165 atoms): 375 to 9,217 s each on 16 vCPUs (AMD EPYC, Intel Xeon).", "HSE06 single point, 3 runs (165 atoms): 893 to 955 s each on 16 vCPUs (Intel Xeon).", "r²SCAN relaxation, with no result as it passed its time limit: 21,604 s on 16 vCPUs (Intel Xeon)."]}